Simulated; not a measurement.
{"formula": "NaAgZrCl6", "space_group": "P-31c", "property": "band gap", "method": {"name": "HSE06, without phonons or spin–orbit coupling, but for the values that name the coupling", "program": "dft", "known_error": "In our tests on nine compounds of Cu with an early transition metal, HSE06 was usually too wide, by 0.3 eV on average, and in two such oxides of Ag it was within 0.25."}, "structure": {"cell": {"a": 6.649, "c": 11.859}, "sites": [["Na", "2b", 0, 0, 0], ["Ag", "2c", "1/3", "2/3", 0.25], ["Zr", "2d", "2/3", "1/3", 0.25], ["Cl", "12i", 0.0299, 0.3638, 0.6284]], "relaxed_in": "r²SCAN+rVV10", "starting_structure": "a calculated one from the Alexandria database"}, "values": {"band_gap_eV": 3.86, "gap_type": "indirect", "valence_top_at": "Γ", "conduction_bottom_at": "M", "least_direct_gap_eV": 3.92, "least_direct_gap_at": "Γ", "band_gap_with_spin_orbit_eV": 3.81}, "ground_state": {"method": "r²SCAN+rVV10", "program": "dft", "energy_above_hull_meV_per_atom": 7, "band_gap_eV": 2.75, "magnetic_order": "none"}, "notes_on_the_results": {"notes": ["The gap with spin–orbit coupling is HSE06's, less the 0.05 eV that the coupling takes from the gap in r²SCAN on this structure."]}, "run_times": {"this_property": ["HSE06 single point with band energies (18 atoms, 32 k-points, bands at 2 k-points): 35 s on 16 vCPUs (AMD EPYC).", "r²SCAN single point, 2 runs (18 atoms): 16 s (32 k-points) and 27 s (144 k-points) on 4 vCPUs (Intel Xeon).", "r²SCAN single point with band energies (18 atoms, 32 k-points, bands at 30 k-points): 9 s on 16 vCPUs (Intel Xeon).", "r²SCAN single point with band energies (18 atoms, 32 k-points, bands at 20 k-points): 23 s on 4 vCPUs (Intel Xeon).", "r²SCAN+SOC single point with band energies (18 atoms, 32 k-points, with a search for the band edges over many further k-points): 17 s on 16 vCPUs (Intel Xeon).", "Together these used 21 vCPU-minutes.", "Of these, the runs added for a study of the band edges with spin–orbit coupling (methods run: r²SCAN, r²SCAN+SOC) used 11 vCPU-minutes.", "A calculation may also rest on runs that weren't added for it."]}}